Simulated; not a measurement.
{"step": "RhCp(CO)2* + O* → Rh(CO)2* + cyclo[CH(O)CHCHCHCH]*", "covered_by": "O*, 14 in the cell, or 7.9 a nm²", "abbreviations": {"Cp": "cyclopentadienyl, C5H5"}, "face": "Rh(211)", "about": "Part of a network of reactions for the thermal atomic layer deposition of Rh on itself. The slab was cut from the crystal at rev-vdW-DF2's lattice (a = 3.811 Å), and is 8.4 Å thick, with its lowest 50% of atoms held. It has (111) terraces three atoms wide, between (100) steps. In rev-vdW-DF2's tests of this slab with Cl, CO and an adatom, a finer k-mesh than the energies' moved an energy of adsorption by up to 0.02 eV (1.3%), a wider cell (where the site was the same) by 0.006 eV (0.4%), and more held layers by 0.03 eV (1.7%), where the percentages are of those energies' mean size. The clean slab has no moment in rev-vdW-DF2, but r²SCAN+rVV10 has a magnetic state that is 2 meV an atom lower, which isn't used.", "method": "Plane-wave PAW DFT in our DFT code. rev-vdW-DF2 made the structures and vibrations, from starts that learned potentials proposed, and r²SCAN+rVV10, optB88-vdW and RPBE are single points on those structures. optB88-vdW is close kin to rev-vdW-DF2, so their agreement shows little. RPBE has no dispersion, so it binds large fragments too weakly, to the slab and to each other. A star marks what is adsorbed. Energies are electronic, with no zero-point energy unless they say so. PET-MAD ran with D3 dispersion. The slab is Rh120, with its lowest 60 atoms held, in a cell of 1.78 nm² by 25 Å, with a dipole correction. Its k-mesh is 2×2 shifted for structures and 2×2 shifted for energies, which are extrapolated from a Gaussian smearing of 0.2 eV. Each energy had a search for lower electronic states. rev-vdW-DF2's also tested for a magnet, and the other methods have spin only where it found one. In a bond or a structure the slab's atoms are marked (s) and the layer's (l), and z is from the slab's highest atom under the layer alone. Atoms count as bonded within 1.22 times the sum of their covalent radii plus 0.1 Å, and hollows of different stacking aren't told apart. Wavenumbers are with the slab held still, so by the reduced mass the stretch of a bond to one of its atoms is too low, by up to about half where that atom is much the lighter. The layer is held still too, so the stretch of a heavy atom's bond to one of its light atoms can be several times too low. The layer's copies are spectators, and whatever the equation names is added to them. Every structure has that same count, which stay whole on the slab but are arranged anew, and its energy is taken against the layer alone, as its own search arranged it, which needn't be the lowest way. What is added can squeeze the spectators into the rest of a small cell, which can cost more than on a wide face at this coverage. Only a metal atom that is added, bare or in a complex, may bond to spectators, and not if one of its ligands is their like. Any other bond to one counts as another species, and so as another step. Whether such a layer would form, or last at a process's temperature, isn't tested here. Each reactant and product is at its lowest found, in a cell of its own with the whole layer. But RhCp(CO)2* was sought by landing the free molecule, so a lower form may lie behind a barrier. A path may pass through such a form, and the values still count from the given one.", "the_layer_alone_in_rev-vdW-DF2": {"copies_by_their_bonds": {"O to 3 Rh": 13, "O to 2 Rh": 1}}, "search": "The learned potential PET-MAD began 32 scans, tried tops in 80 further arrangements of the spectators, and refined the lowest. A further search put DFT's top on the clean face among the spectators. DFT tried only the lowest few paths, and a lower one may exist. Moves between sites, of the spectators too, are taken to be faster than the step.", "known_errors": ["Against 15 barriers of small molecules on Ru, Rh, Ir and NiAl, derived from measurements (three are those of functionals that match molecular beams, one of them RPBE), the mean absolute error was 0.41 eV (46% of the mean size) in rev-vdW-DF2, 0.50 (55%) in r²SCAN+rVV10, 0.35 (39%) in optB88-vdW and 0.16 (18%) in RPBE. On average rev-vdW-DF2 put the 7 from the gas 0.56 eV (77%) too low, the 5 splittings on the surface 0.29 eV (31%) too low and the 3 recombinations 0.28 eV (22%) too high. In rev-vdW-DF2, 29 differences between them of over 0.2 eV (0.87 on average) were 58% off, and 86% had the right sign. So rev-vdW-DF2 missed our pass mark (0.2 eV and 25%, with differences under 50% off and 85% right in sign). RPBE met it. Trends between faces are barely tested. No measured case had a halogen, a precursor or a large ligand, or was on Mo or a silicide.", "In all 26 whole reactions that were checked against tabulated enthalpies (of metal halides, carbonyls and RuO₄), all four methods put the way from the gaseous precursor to the film too far uphill, by a mean 1.6 to 1.9 eV a molecule (47% to 57% of the mean size). Their spread doesn't show this error, and how it's shared among the steps is unknown.", "That check is of clean faces. Among spectators only two values were checked, water's binding among O on Ru and CO's barrier to burning among O on Rh (with 0.44 of a layer, against the measured 0.5), and the mean absolute error was 0.18 eV (20% of the mean size) in rev-vdW-DF2, 0.33 (37%) in r²SCAN+rVV10, 0.18 (21%) in optB88-vdW and 0.27 (30%) in RPBE. These are too few for a pass.", "A lower arrangement may exist. A fragment that is no step's reactant has seldom had such a start.", "Of 161 random states and tops on covered faces, a search twice as long from another seed found one lower by over 0.1 eV for 29 (18%), by 1.12 eV at most, and only a higher one for 25. It found one for 1 of the 2 that had none.", "In 14 random cases with no spin in the narrower cells, VASP's r²SCAN+rVV10 gave the saddles' heights over their two ends within 0.008 eV of this program's on average (1.0% of their mean size), and 0.04 eV at worst."], "outcome": "The top is a saddle that was converged on DFT's forces, with a negative curvature along its mode. DFT relaxations from its two sides gave the structures before and after it. Those could stop at 0.05 eV/Å, so either may be a shelf and no true minimum. The Rh–C distance is already 2.54 Å in the minimum before this saddle, which is past what counts as a bond. DFT also followed that first stretch, and its top lies 0.63 eV lower in rev-vdW-DF2, though that is no converged saddle.", "top_above_the_reactants_eV": {"covered": {"rev-vdW-DF2": 1.41, "r²SCAN+rVV10": 1.51, "optB88-vdW": 1.31, "RPBE": 1.68, "range": "0.37 eV, 25% of their mean size (0.20 eV without RPBE)"}, "clean": {"rev-vdW-DF2": 1.86, "r²SCAN+rVV10": 1.96, "optB88-vdW": 1.78, "RPBE": 1.95}}, "rise_of_the_top_from_the_clean_face_eV": {"rev-vdW-DF2": 3.09, "r²SCAN+rVV10": 2.91, "optB88-vdW": 3.0, "RPBE": 3.79, "range": "0.88 eV, 28% of their mean size (0.18 eV without RPBE)", "signs": "agree"}, "rates": {"about": "By transition-state theory, at kT/h over the highest in free energy of the top and the two sides, with no tunnelling, diffusion or count of equivalent paths. Where two fragments meet, a constant is per site, and is to be multiplied by both coverages. The adsorbate's atoms vibrate harmonically on a rigid slab, with imaginary modes and those under 50 cm⁻¹ raised to that, which understates the entropy of what is loosely bound. They leave out the layer's own vibrations and the entropy of its arrangements. The products apart have no energy here, so no rise to them is counted.", "°C": [200, 300, 400], "forward": {"rev-vdW-DF2_zero_point_change_to_the_top_eV": 0.0, "rev-vdW-DF2_prefactor_over_the_top_at_300_°C_per_s": "7.7e+12", "log10_rate_constant_per_s": {"rev-vdW-DF2": [-2.2, 0.5, 2.4], "r²SCAN+rVV10": [-3.3, -0.4, 1.6], "optB88-vdW": [-1.1, 1.4, 3.1], "RPBE": [-5.1, -1.9, 0.3], "range": [4.0, 3.3, 2.8], "range_without_RPBE": [2.2, 1.8, 1.5]}}}, "in_rev-vdW-DF2": {"apart": {"RhCp(CO)2*": "Rh to 5 Rh; C to 1 Rh (×7)", "O*": "O to 3 Rh"}, "along_the_path": {"before": {"eV_against_the_top_on_the_structures_mesh": -0.63, "parting_Rh1–C4_Å": 2.54, "forming_C10–O16_Å": 2.79, "bonded": "Rh to 5 Rh; C to 1 Rh (×5); O to 3 Rh"}, "top": {"eV_against_the_top_on_the_structures_mesh": 0.0, "parting_Rh1–C4_Å": 2.8, "forming_C10–O16_Å": 1.87, "bonded": "Rh to 5 Rh; C to 1 Rh (×6); O to 3 Rh"}, "after": {"eV_against_the_top_on_the_structures_mesh": -0.3, "parting_Rh1–C4_Å": 2.84, "forming_C10–O16_Å": 1.47, "bonded": "Rh to 5 Rh; C to 1 Rh (×6); O to 3 Rh"}}, "at_the_top": {"bonds_to_the_slab_Å": {"Rh1–Rh(s)": [2.62, 2.65, 2.66, 2.68, 2.69], "C2–Rh(s)": [2.31], "C4–Rh(s)": [2.18], "C6–Rh(s)": [2.21], "C8–Rh(s)": [2.13], "C12–Rh(s)": [2.05], "C14–Rh(s)": [2.05], "O16–Rh(s)": [2.02, 2.07, 2.11]}, "own_bonds_Å": {"C2–C4": 1.44, "C4–C6": 1.47, "C6–C8": 1.43, "C2–C10": 1.45, "C8–C10": 1.48, "Rh1–C12": 1.96, "C12–O13": 1.17, "Rh1–C14": 1.96, "C14–O15": 1.18}, "bader_charge_e": -0.67, "bader_charges_e": {"Rh1": 0.24, "C2": -0.06, "C4": -0.1, "C6": -0.06, "C8": -0.07, "C10": 0.13, "C12": 0.86, "O13": -1.06, "C14": 0.84, "O15": -1.07, "O16": -0.76}, "work_function_eV": {"the_layer_alone": 5.82, "with_it": 5.32}, "wavenumbers_cm-1": "434i 68 82 85 97 122 151 163 177 204 207 263 303 310 336 354 391 392 421 449 463 474 551 585 754 774 797 800 844 889 929 954 967 1001 1034 1040 1229 1271 1296 1342 1375 1812 1838 2918 3102 3113 3118 3144", "to_the_nearest_spectators_Å": ["C2–O(l) 2.68", "O16–O(l) 2.83", "C6–O(l) 2.88"], "structure_Å": "Rh1 0.00 0.00 0.55; C2 -3.24 1.37 2.13; H3 -3.71 0.43 2.43; C4 -1.82 1.58 1.98; H5 -1.06 0.91 2.42; C6 -1.61 3.03 1.90; H7 -0.63 3.50 1.95; C8 -2.85 3.69 2.14; H9 -2.98 4.70 2.54; C10 -3.91 2.65 2.19; H11 -4.87 2.78 2.69; C12 -0.25 -1.76 1.39; O13 0.17 -2.43 2.25; C14 1.81 0.44 1.17; O15 2.36 0.63 2.19; O16 -4.50 2.91 0.44; Rh(s) -0.31 1.28 -1.74; Rh(s) 0.23 -1.37 -1.75; Rh(s) 2.17 0.45 -0.84; Rh(s) -2.45 0.87 0.01; Rh(s) -1.69 -1.99 -0.05; Rh(s) -2.61 3.66 0.03; Rh(s) -5.44 4.20 -0.94; Rh(s) -4.88 1.54 -0.99; O(l) -3.17 -0.87 0.66; O(l) -5.52 5.55 0.54; O(l) -1.04 4.94 -0.18"}}, "notes": ["Some of the clean face's values are from a cell of another width."], "doubts": ["Some of these results are doubtful; see the notes after them."], "notes_on_the_results": {"doubts": ["RhCp(CO)2* has a ring that lies on the surface, and holds its Rh by only one carbon, so it's well on the way to splitting.", "RhCp(CO)2* on the clean face is 0.55 eV higher in rev-vdW-DF2 in the lowest pose found with no bond past the usual limit.", "On PET-MAD 20 of 112 starts of RhCp(CO)2* on the clean face broke up, so it may split as it lands. Its state is only the lowest that stayed whole."]}, "run_times": ["a search for a fragment's layers with the learned potential PET-MAD (160 atoms): 5,590 s on 16 vCPUs (Intel Xeon).", "anneals by molecular dynamics, and relaxations with a learned potential, and not DFT (134 atoms): 45 s on one shared H100.", "relaxations with a learned potential, and not DFT (134 atoms): 1 s on one shared H100.", "rev-vdW-DF2 relaxation of a slab in our DFT code, 5 runs (134 atoms): 206 to 1,100 s each on 16 vCPUs (AMD EPYC, Intel Xeon).", "rev-vdW-DF2 single point on a slab in our DFT code, with a search for lower electronic states, 4 runs (134 to 150 atoms): 62 to 1,194 s each on 16 vCPUs (AMD EPYC, Intel Xeon).", "a search for a fragment's poses with the learned potential PET-MAD (135 atoms): 2,460 s on 16 vCPUs (AMD EPYC).", "a search for a step's saddles with the learned potential PET-MAD, 3 runs (136 to 150 atoms): 1,914 to 9,338 s each on 16 vCPUs (AMD EPYC, Intel Xeon).", "a search for a fragment's poses among spectators with the learned potential PET-MAD (149 atoms): 2,529 s on 16 vCPUs (Intel Xeon).", "rev-vdW-DF2 search for a saddle and its ends in our DFT code, with the learned potential PET-MAD choosing the steps, 4 runs (150 atoms): 1,032 to 6,747 s each on 16 vCPUs (AMD EPYC, Intel Xeon).", "r²SCAN+rVV10 single point on a slab in our DFT code, with a search for lower electronic states, 2 runs (134 to 150 atoms): 582 to 736 s each on 16 vCPUs (AMD EPYC, Intel Xeon).", "optB88-vdW single point on a slab in our DFT code, with a search for lower electronic states, 2 runs (134 to 150 atoms): 95 to 126 s each on 16 vCPUs (AMD EPYC).", "RPBE single point on a slab in our DFT code, with a search for lower electronic states, 2 runs (134 to 150 atoms): 96 to 99 s each on 16 vCPUs (AMD EPYC).", "rev-vdW-DF2 force constants of an adsorbate by finite differences in our DFT code, 3 runs (150 atoms): 1,584 to 1,718 s each on 16 vCPUs (AMD EPYC)."]}